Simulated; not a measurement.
{"formula": "CsBiGeCl6", "space_group": "P312", "property": "effective masses", "method": {"name": "r²SCAN+rVV10 without spin–orbit coupling or phonons, as the bare bands' conductivity masses, averaged over each edge's carriers at 300 K", "program": "The DFT code and BoltzTraP2 26.3.1"}, "notes": ["A carrier's mass is the harmonic mean over directions.", "The distance to the next band is the least at one k-point, among the states within 0.1 eV of the edge.", "A density-of-states mass gives the effective density of states at 300 K, and can lie under the conductivity mass where a band isn't parabolic.", "Spin–orbit coupling on its heavy atoms can change the masses markedly.", "Coordinates of k are in the reciprocal axes of the conventional cell.", "The remaining notes are on the crystal's structure and ground state.", "Without spin–orbit coupling, the gap in r²SCAN+rVV10 of a compound of Pb, Bi or Po can be far wider than the real one, as it is in PbTe and Bi₂Te₃.", "With spin–orbit coupling a gap in r²SCAN+rVV10 is usually too narrow, so it needn't be nearer the real one than the gap without."], "caution": "Some of these results are doubtful; see the notes after them.", "values": {"electron_mass_mₑ": 1.0, "electron_masses_by_direction_mₑ": {"in the ab plane": 0.78, "along c": 2.3}, "electron_density_of_states_mass_mₑ": 1.0, "effective_density_of_conduction_states_at_300_K_per_cm3": 2.5e+19, "conduction_bottom_at": "A", "distance_to_the_next_conduction_band_eV": 0.54, "hole_mass_mₑ": 29, "hole_masses_by_direction_mₑ": {"in the ab plane": 30, "along c": 26}, "hole_density_of_states_mass_mₑ": 23, "effective_density_of_valence_states_at_300_K_per_cm3": 2.7e+21, "valence_top_at": "near k = (0.67, −0.33, 0.4)", "distance_to_the_next_valence_band_eV": 0.67}, "structure": {"cell": {"a": 6.964, "c": 7.587}, "sites": [["Cs", "1a", 0, 0, 0], ["Ge", "1d", "1/3", "2/3", 0.5], ["Bi", "1f", "2/3", "1/3", 0.5], ["Cl", "6l", 0.3729, -0.0052, 0.7076]], "relaxed_in": "r²SCAN+rVV10", "starting_structure": "a guess, made by putting other elements into a known structure and scaling its cell"}, "ground_state": {"method": "r²SCAN+rVV10", "program": "dft", "energy_above_hull_meV_per_atom": 69, "magnetic_order": "none"}, "notes_on_the_results": {"on_the_method": {"known_error": "We have no test on bands as narrow as its holes', whose masses depend strongly on the functional, and whose real carriers often hop as small polarons."}}, "run_times": {"this_property": ["r²SCAN+rVV10 single point with band energies, 3 runs (9 atoms, 48 k-points): from 11 s (bands at 1 k-point) to 16 s (bands at 34 k-points) on 4 vCPUs (Intel Xeon), summing to 41 s.", "r²SCAN+rVV10 single point with band energies, 3 runs (9 atoms, 48 k-points): from 17 s (bands at 108 k-points) to 36 s (bands at 320 k-points) on 16 vCPUs (Intel Xeon), summing to 84 s.", "BoltzTraP2, band interpolation and Boltzmann transport (9 atoms, 3 bands, 135 irreducible k-points): 4 s on 4 vCPUs (AMD EPYC).", "Together these used 25 vCPU-minutes."]}}